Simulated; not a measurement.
{"formula": "Nb2O5", "space_group": "C2/c", "property": "point defect", "of": {"defect": "Sn on Nb's site"}, "method": {"name": "DD-RSH-CAM supercell at one k-point, with the atoms relaxed from where r²SCAN left them after a search in PBEsol, and corrected for its size, with r²SCAN's changes of energy in a larger supercell of 168 atoms", "program": "VASP 6.6.1, with our DFT code for the band gap and the permittivities, and pydefect 0.10.1 for the correction", "known_error": "Four deep acceptors' levels were 0.4 to 1.2 eV deeper than measured; those tests had no larger supercell and no relaxation in the hybrid. This method failed a later check on impurities of many sorts, though it would have passed without the cases in Ge. It missed 6 of 24 measured levels, and we allowed at most a fifth. With each missed one put at a band edge, it was off by 19% of the gap on average, and a guess of mid-gap by 28%. That leaves out 82 more, which it hadn't settled or hadn't been run for. Of the 17 in hosts other than Ge it missed 3, and was off by 14%, against that guess's 25%."}, "notes": ["Charges from +1 to −1 were calculated, in a supercell of 70 atoms whose images lie 9.7 Å apart. There, at one mean-value k-point, away from Γ, VASP relaxed 28 defect structures with PBEsol, and then, with r²SCAN, the best at each charge that the defect held. A relaxation stops, often at its first step in the second functional, once it is predicted to gain under 4 meV more in the first or 8 meV in the second, and that gain is counted. One that runs out of steps may have up to 50 meV left. The size correction (after Kumagai and Oba) uses a static permittivity of 17 to 58 by axis.", "This Sn has no valence electron left to give once the defect's charge is −1, so at +1 the further holes are on the host's atoms. Only the nearest neighbours are listed, so longer bonds may be left out.", "The remaining notes are on the crystal's structure and ground state.", "In a wide-gap oxide of Ti, V, Nb, Ta, Mo or W, the gap in r²SCAN is typically 0 to 15% below the measured edge of absorption, by our tests."], "caution": "Some of these results are doubtful; see the notes after them.", "values": {"host_band_gap_eV": 4.9, "stable_charges": [1, 0, -1], "transition_levels": [{"charges": "+1/0", "above_valence_band_eV": 0.96, "below_conduction_band_eV": 3.94}, {"charges": "0/-1", "above_valence_band_eV": 1.96, "below_conduction_band_eV": 2.94}], "capture_of_a_carrier": {"charge_before": 0, "captures": "electron", "zero_phonon_line_eV": 2.94, "relaxation_energy_eV": 1.68, "mean_phonon_energy_meV": 50, "huang_rhys_factor": 33.6, "classical_barrier_to_nonradiative_capture_eV": 0.24, "emission_peak_if_radiative_eV": 1.26, "emission_width_at_300_K_eV": 0.79}}, "structure": {"cell": {"a": 12.795, "b": 4.893, "c": 5.579, "beta": 104.56}, "sites": [["Nb", "8f", 0.1403, 0.2423, 0.251], ["O", "4e", 0, 0.1058, 0.25], ["O", "8f", 0.1099, 0.4453, 0.9733], ["O", "8f", 0.2055, 0.07, 0.6281]], "relaxed_in": "r²SCAN", "starting_structure": "a measured one from the Crystallography Open Database"}, "ground_state": {"method": "r²SCAN", "program": "our DFT code", "energy_above_hull_meV_per_atom": 0, "magnetic_order": "none"}, "notes_on_the_results": {"notes": ["VASP then relaxed the perfect cell and three of the defect's structures in DD-RSH-CAM, on the same lattice. The perfect cell's atoms moved by up to 0.09 Å, which gained 0.52 eV, and the defect's structures were given the same moves beforehand. The valence-band top is the perfect cell's highest level, moved by r²SCAN's step from its k-point to the true top. The gap of 4.90 eV is DD-RSH-CAM's by our DFT code on r²SCAN's structure, plus the 0.04 eV by which relaxing widened it at the cell's k-point. DD-RSH-CAM's share of exact exchange falls from 100% at short range to 18% at long range, which is the inverse of the crystal's electronic permittivity, and is half way between at 0.3 Å. Where a band edge is made of d levels whose shell isn't full, DD-RSH-CAM's gap can be far too wide: by 1 to 3 eV in the monoxides from MnO to NiO (Liu et al., 2020, J. Phys.: Condens. Matter 32, 015502). In our tests it is 0.7 eV too wide in TiO₂, whose shell is empty, and in LiCoO₂, whose cobalt has no moment, it is 6.5 eV where HSE06 gives 4.2.", "With r²SCAN, VASP also relaxed the states that are stable or nearly so in a larger supercell, of 168 atoms whose images lie 12.8 Å apart, and corrected them likewise. That changed their energies by +0.07 eV at +1, +0.01 eV at 0 and +0.03 eV at −1. DD-RSH-CAM wasn't run in that cell, and its energies at those charges are given the same changes.", "As the Fermi level rises through the gap, the defect's charge goes from +1 to 0, then −1. (+1/0) lies 0.96 eV above the valence-band top and 3.94 eV below the conduction-band bottom. (0/−1) lies 1.96 eV above the valence-band top and 2.94 eV below the conduction-band bottom.", "Counting from the valence-band top, the study from r²SCAN's energies, in HSE06's gap of 4.1 eV, has (+1/0) unsettled at 0.44 eV; (0/−1) at 1.00 eV. That puts (0/−1) 3.06 eV below HSE06's conduction-band bottom. That study's energy at a charge of 0 isn't plain r²SCAN's, whose self-interaction tends to spread a carrier. The trapped hole's energy is taken from its orbital, as calculated in the same structure without that carrier.", "At a charge of −1, it has 6 O at 1.97 to 2.11 Å, where Nb had 6 O at 1.78 to 2.22 Å. At a charge of 0, with one unpaired electron and 82% of the atoms' spin on one O, it has 6 O at 1.99 to 2.08 Å, where Nb had 6 O at 1.78 to 2.22 Å. At a charge of +1, it has 6 O at 1.93 to 2.21 Å, where Nb had 6 O at 1.78 to 2.22 Å, and one O atom has moved 0.7 Å off its site, and two O have formed a bond of 1.48 Å.", "The defect's own relaxation in DD-RSH-CAM gained 0.06 eV at +1, 0.05 eV at 0 and 0.02 eV at −1. With self-interaction taken out, the study in r²SCAN traps a hole 1.00 eV from the valence-band top, at a charge of 0. Methods can differ by half an eV or more on such a carrier, even on one structure.", "At a charge of 0 the defect can capture an electron from the conduction-band bottom, which frees 2.94 eV. The atoms then move, by 3.1 amu^½ Å in mass-weighted distance, and give 1.68 eV to phonons, so the emission peaks at 1.26 eV. Of that relaxation, 0.33 eV is the correction for the cell's size, mostly for the ions' polarisation beyond it. The motion and its forces are only those within the cell. By the forces that set off that motion, the phonons' mean energy is 50 meV, and so the Huang–Rhys factor is 34. That makes the band 0.68 eV wide at half its height in the cold, and 0.79 eV at 300 K. The two states' parabolas cross 0.24 eV up, which is the classical barrier to capture without light. Any error in DD-RSH-CAM's gap passes into these energies. Stiff modes rule the phonons' mean energy, so the Huang–Rhys factor is a lower bound. This hybrid's light wasn't checked against measurement.", "In the study in r²SCAN, the last hole at a charge of +1 is bound hardly more deeply, if at all, than one that traps itself in the perfect crystal, which gains 0.43 eV with its self-interaction avoided. So it may belong or pass to the host, and that charge may not be stable.", "The functionals r²SCAN, HSE06 and DD-RSH-CAM agree that this defect can turn positive (a donor level) or negative (an acceptor level), and that it is stable at a charge of +1, 0 and −1. A level counts here however deep it is, and needn't dope the crystal. Of the levels that can be compared, (0/−1) differs most: r²SCAN, HSE06 and DD-RSH-CAM put it 25%, 26% and 40% of the way up their gaps, and differ by 15% of the gap. Levels that aren't settled in r²SCAN are left out of this comparison, and the functionals may differ more on those. These results aren't independent: each hybrid starts from r²SCAN's structures and spins and tries no other charge, and r²SCAN takes HSE06's band edges."]}, "run_times": {"this_property": ["Our DFT code, r²SCAN DFPT permittivity and Born charges with their ground state (14 atoms, 60 k-points, further k-points of its own for the field's response): 11 s on 16 vCPUs (AMD EPYC).", "Our DFT code, RPA@r²SCAN dielectric matrix at one q-point with its ground state (14 atoms, 6 k-points, 705 empty bands, 150 eV screening cutoff): 11 s on 16 vCPUs (AMD EPYC).", "Our DFT code, DD-RSH-CAM single point (14 atoms, 36 k-points): 30 s on 16 vCPUs (AMD EPYC).", "Our DFT code, DD-RSH-CAM's screened stand-in single point with band energies (14 atoms, 36 k-points, bands at 7 k-points): 64 s on 16 vCPUs (AMD EPYC).", "Our DFT code, r²SCAN single point (14 atoms, 60 k-points): 4 s on 4 vCPUs (AMD EPYC).", "Our DFT code, HSE06 single point with band energies (14 atoms, 36 k-points, bands at 7 k-points): 54 s on 16 vCPUs (AMD EPYC).", "Our DFT code, r²SCAN single point with band energies (14 atoms, 120 k-points, bands at 4 k-points): 5 s on 4 vCPUs (AMD EPYC).", "Our DFT code, r²SCAN DFPT Γ-point phonons, permittivity and Born charges with their ground state (14 atoms, 60 k-points, further k-points of its own for the field's response): 16 s on 16 vCPUs (AMD EPYC).", "pydefect, finite-size charge corrections, 42 runs: 2 to 4 s each on 4 vCPUs (AMD EPYC), summing to 1.9 min.", "Its runs, timed or not, include those on the perfect crystal, and the semilocal search for the defect's structures."]}}